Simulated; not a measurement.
{"series": "Exchange of Cl in MCl4 with H2, in the gas", "what_changes": "the central atom, M", "about": "These values are gathered from the members' own records, and the series may have further members that aren't given here. A pair of members is compared in the methods that have both. The methods disagree on it if two put it in opposite orders, each by more than any stated margin, and it's otherwise too close to tell if one is within that margin. Signs are counted likewise. A percentage is null where the mean size is within the margin. Agreement between methods doesn't show that they're right.", "quantities": [{"quantity": "the reaction's enthalpy at 298 K, in kJ/mol", "methods_and_checks": ["Single points, in Gaussian bases, on PBE0-D3(BJ) structures, with shared vibrational and spin–orbit terms. CCSD(T) is in a triple-zeta basis, with MP2's correction to quadruple zeta. A member may never have been made. The check that follows covers only the members that are marked as within it. On 30 measured exchange enthalpies (nearly all the mean, per ligand, of replacing all of a centre's halides, methyls or hydrides with HF or water), ωB97M-V is off by a mean of 5 kJ/mol (11%), and passes the marks that were set beforehand."], "members": [{"member": "TiCl4", "ωB97M-V": 151.0, "PBE0-D3(BJ)": 162.8, "r²SCAN-D4": 180.0, "ωB97M(2)": 167.8, "CCSD(T)": 162.2}, {"member": "MoCl4", "ωB97M-V": 87.8, "PBE0-D3(BJ)": 95.9, "r²SCAN-D4": 108.4, "ωB97M(2)": 97.4, "CCSD(T)": 87.8}, {"member": "WCl4", "ωB97M-V": 89.0, "PBE0-D3(BJ)": 94.7, "r²SCAN-D4": 106.2, "ωB97M(2)": 94.1, "CCSD(T)": 91.1}], "agreement": {"margin": 4.0, "all methods": {"on_each_member's_sign": {"agree": 3, "disagree": 0}, "on_each_pair's_order": {"agree": 2, "disagree": 0, "too_close_to_tell": 1}}, "PBE0-D3(BJ) against ωB97M-V": {"on_each_member's_sign": {"agree": 3, "disagree": 0}, "on_each_pair's_order": {"agree": 2, "disagree": 0, "too_close_to_tell": 1}, "mean_difference": 8.53, "mean_absolute_difference_as_percent_of_the_mean_size": 7.8, "mean_absolute_difference_in_changes_between_members_as_percent_of_their_mean_size": 9.7}, "r²SCAN-D4 against ωB97M-V": {"on_each_member's_sign": {"agree": 3, "disagree": 0}, "on_each_pair's_order": {"agree": 2, "disagree": 0, "too_close_to_tell": 1}, "mean_difference": 22.3, "mean_absolute_difference_as_percent_of_the_mean_size": 20.4, "mean_absolute_difference_in_changes_between_members_as_percent_of_their_mean_size": 18.7}, "ωB97M(2) against ωB97M-V": {"on_each_member's_sign": {"agree": 3, "disagree": 0}, "on_each_pair's_order": {"agree": 2, "disagree": 0, "too_close_to_tell": 1}, "mean_difference": 10.5, "mean_absolute_difference_as_percent_of_the_mean_size": 9.6, "mean_absolute_difference_in_changes_between_members_as_percent_of_their_mean_size": 18.5}, "CCSD(T) against ωB97M-V": {"on_each_member's_sign": {"agree": 3, "disagree": 0}, "on_each_pair's_order": {"agree": 2, "disagree": 0, "too_close_to_tell": 1}, "mean_difference": 4.43, "mean_absolute_difference_as_percent_of_the_mean_size": 4.1, "mean_absolute_difference_in_changes_between_members_as_percent_of_their_mean_size": 17.7}}}, {"quantity": "the saddle point's enthalpy over the separate reactants at 298 K, in kJ/mol", "methods_and_checks": ["Single points, in Gaussian bases, on PBE0-D3(BJ) structures, with shared vibrational and spin–orbit terms. CCSD(T) is in a triple-zeta basis, with MP2's correction to quadruple zeta. A member may never have been made. The check that follows covers only the members that are marked as within it. A check on 9 measured activation energies (of β-hydride elimination from alkyls of B, Al and Ga, and of the decay of SiH4, Si2H6 and GeH4) missed its marks, as only 5 gave a saddle in PBE0. With ωB97M-V added for such saddles, 9 of the same cases give one, and ωB97M-V is off by a mean of 10 kJ/mol (6.3%), and most on Si2H6, whose saddle lies under its products. Its changes between like molecules are 83% off, and too few are clear for a verdict. Any complex of the two reactants isn't calculated here. Where a Lewis acid meets a base such as NH3 or H2O, the barrier from their complex can be higher by 100 kJ/mol or more."], "members": [{"member": "TiCl4", "ωB97M-V": 165.1, "PBE0-D3(BJ)": 162.6, "r²SCAN-D4": 173.4, "ωB97M(2)": 176.0, "CCSD(T)": 173.2}, {"member": "MoCl4", "note": "Oxidative addition followed by reductive elimination, a common path on a centre with d electrons to spare, wasn't searched.", "ωB97M-V": 129.6, "PBE0-D3(BJ)": 116.3, "r²SCAN-D4": 120.3, "ωB97M(2)": 131.1, "CCSD(T)": 129.5}, {"member": "WCl4", "note": "Oxidative addition followed by reductive elimination, a common path on a centre with d electrons to spare, wasn't searched.", "ωB97M-V": 120.9, "PBE0-D3(BJ)": 106.8, "r²SCAN-D4": 111.6, "ωB97M(2)": 120.4, "CCSD(T)": 123.7}], "agreement": {"margin": 4.0, "all methods": {"on_each_member's_sign": {"agree": 3, "disagree": 0}, "on_each_pair's_order": {"agree": 3, "disagree": 0}}, "PBE0-D3(BJ) against ωB97M-V": {"on_each_member's_sign": {"agree": 3, "disagree": 0}, "on_each_pair's_order": {"agree": 3, "disagree": 0}, "mean_difference": -9.97, "mean_absolute_difference_as_percent_of_the_mean_size": 7.2, "mean_absolute_difference_in_changes_between_members_as_percent_of_their_mean_size": 26.2}, "r²SCAN-D4 against ωB97M-V": {"on_each_member's_sign": {"agree": 3, "disagree": 0}, "on_each_pair's_order": {"agree": 3, "disagree": 0}, "mean_difference": -3.43, "mean_absolute_difference_as_percent_of_the_mean_size": 6.5, "mean_absolute_difference_in_changes_between_members_as_percent_of_their_mean_size": 39.8}, "ωB97M(2) against ωB97M-V": {"on_each_member's_sign": {"agree": 3, "disagree": 0}, "on_each_pair's_order": {"agree": 3, "disagree": 0}, "mean_difference": 3.97, "mean_absolute_difference_as_percent_of_the_mean_size": 3.1, "mean_absolute_difference_in_changes_between_members_as_percent_of_their_mean_size": 25.8}, "CCSD(T) against ωB97M-V": {"on_each_member's_sign": {"agree": 3, "disagree": 0}, "on_each_pair's_order": {"agree": 3, "disagree": 0}, "mean_difference": 3.6, "mean_absolute_difference_as_percent_of_the_mean_size": 2.6, "mean_absolute_difference_in_changes_between_members_as_percent_of_their_mean_size": 18.6}}}]}